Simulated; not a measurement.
{"step": "HCHO* → CH2* + O*", "face": "Rh(111)", "about": "Part of a network of reactions for the thermal atomic layer deposition of Rh on itself. The slab was cut from the crystal at rev-vdW-DF2's lattice (a = 3.811 Å), and is 6.6 Å thick, with its lowest 50% of atoms held. In rev-vdW-DF2's tests of this slab with Cl, CO and an adatom, a finer k-mesh than the energies' moved an energy of adsorption by up to 0.01 eV (0.6%), a wider cell (where the site was the same) by 0.04 eV (2.1%), and more held layers by 0.06 eV (3.0%), where the percentages are of those energies' mean size. The clean slab has no moment in rev-vdW-DF2, but r²SCAN+rVV10 has a magnetic state that is 3 meV an atom lower, which isn't used.", "method": "Plane-wave PAW DFT in our DFT code. rev-vdW-DF2 made the structures and vibrations, from starts that learned potentials proposed, and r²SCAN+rVV10, optB88-vdW and RPBE are single points on those structures. optB88-vdW is close kin to rev-vdW-DF2, so their agreement shows little, and RPBE has no dispersion, so it binds large fragments too weakly. A star marks what is adsorbed. Each fragment is alone in its cell on a clean face, where a film that grows is crowded and rough. Energies are electronic, with no zero-point energy unless they say so. The slab is Rh64, with its lowest 32 atoms held, in a cell of 1.01 nm² by 22.5 Å, with a dipole correction. Its k-mesh is 2×2 shifted for structures and 3×3 shifted for energies, which are extrapolated from a Gaussian smearing of 0.2 eV. Each energy had a search for lower electronic states. rev-vdW-DF2's also tested for a magnet, and the other methods have spin only where it found one. Wavenumbers are with the slab held still, so by the reduced mass the stretch of a bond to one of its atoms is too low, by up to about half where that atom is much the lighter. Reactants and products are each at their lowest found, and apart, from runs that aren't among those timed here. Free molecules and solids were relaxed in rev-vdW-DF2 too, in cells and meshes of their own, and each method has one cutoff for them and the slab. Atoms count as bonded within 1.22 times the sum of their covalent radii plus 0.1 Å, and hollows of different stacking aren't told apart.", "search": "The learned potential PET-MAD began 18 scans and 40 guesses with the bonds half made, and refined the lowest, which it also tried at 24 other places. Another learned potential climbed from 32 copies of the lowest tops. DFT tried 1 of the lowest paths, and a lower one may exist. Moves between sites and conformers are taken to be faster than the step. One calculator jumped between all these structures, which is the likely cause of any warning on its trajectory's energy.", "known_errors": ["Against 15 barriers of small molecules on Ru, Rh, Ir and NiAl, derived from measurements (three are those of functionals that match molecular beams, one of them RPBE), the mean absolute error was 0.41 eV (46% of the mean size) in rev-vdW-DF2, 0.50 (55%) in r²SCAN+rVV10, 0.35 (39%) in optB88-vdW and 0.16 (18%) in RPBE. On average rev-vdW-DF2 put the 7 from the gas 0.56 eV (77%) too low, the 5 splittings on the surface 0.29 eV (31%) too low and the 3 recombinations 0.28 eV (22%) too high. In rev-vdW-DF2, 29 differences between them of over 0.2 eV (0.87 on average) were 58% off, and 86% had the right sign. So rev-vdW-DF2 missed our pass mark (0.2 eV and 25%, with differences under 50% off and 85% right in sign). RPBE met it. Trends between faces are barely tested. No measured case had a halogen, a precursor or a large ligand, or was on Mo or a silicide.", "A random 162 steps were searched again on PET-MAD alone, about three times as hard and from another seed. In rev-vdW-DF2 its top was over 0.1 eV lower (about 14% of a typical barrier) in 24, and that much higher in 11. Only 10 of the lower ones were converged saddles that lead to the products, and those were at most 0.5 eV lower.", "As a test of the program alone, VASP made r²SCAN+rVV10 single points on the same structures for 1099 steps of smaller fragments without spin. Its barriers differed from our DFT code's by a mean 0.004 eV (0.6% of their mean size), and by at most 0.03."], "outcome": "The top is a saddle that was converged on DFT's forces, with a negative curvature along its mode. DFT relaxations from its two sides gave the structures before and after it. Those could stop at 0.05 eV/Å, so either may be a shelf and no true minimum.", "top_above_the_reactants_eV": {"rev-vdW-DF2": 1.1, "r²SCAN+rVV10": 1.14, "optB88-vdW": 1.08, "RPBE": 1.13, "range": "0.06 eV, 5% of their mean size (0.06 eV without RPBE)"}, "top_above_the_free_molecule_eV": {"rev-vdW-DF2": -0.03, "r²SCAN+rVV10": -0.25, "optB88-vdW": -0.03, "RPBE": 0.78, "range": "1.03 eV, 378% of their mean size (0.22 eV without RPBE)", "signs": "differ, but only by RPBE's"}, "reaction_energy_eV": {"rev-vdW-DF2": -0.33, "r²SCAN+rVV10": -0.43, "optB88-vdW": -0.24, "RPBE": -0.23, "range": "0.20 eV, 65% of their mean size (0.19 eV without RPBE)", "signs": "agree"}, "rates": {"about": "By transition-state theory, at kT/h over the highest in free energy of the top and the two sides, with no tunnelling, diffusion or count of equivalent paths. Where two fragments meet, a constant is per site, and is to be multiplied by both coverages. The adsorbate's atoms vibrate harmonically on a rigid slab, with imaginary modes and those under 50 cm⁻¹ raised to that, which understates the entropy of what is loosely bound.", "°C": [200, 300, 400], "forward": {"rev-vdW-DF2_zero_point_change_to_the_top_eV": -0.08, "rev-vdW-DF2_prefactor_over_the_top_at_300_°C_per_s": "1.2e+13", "log10_rate_constant_per_s": {"rev-vdW-DF2": [2.1, 4.1, 5.5], "r²SCAN+rVV10": [1.7, 3.7, 5.2], "optB88-vdW": [2.3, 4.2, 5.6], "RPBE": [1.8, 3.9, 5.3], "range": [0.6, 0.5, 0.4], "range_without_RPBE": [0.6, 0.5, 0.4]}}, "backward": {"rev-vdW-DF2_zero_point_change_to_the_top_eV": 0.05, "rev-vdW-DF2_prefactor_over_the_top_at_300_°C_per_s": "1.5e+13", "log10_rate_constant_per_s": {"rev-vdW-DF2": [-2.6, 0.2, 2.2], "r²SCAN+rVV10": [-4.2, -1.1, 1.0], "optB88-vdW": [-1.4, 1.1, 3.0], "RPBE": [-1.8, 0.9, 2.7], "range": [2.8, 2.2, 2.0], "range_without_RPBE": [2.8, 2.2, 2.0]}}, "from_the_gas": {"about": "Of an ideal gas that is trapped at every collision, and then either leaves or takes this step, on 15 sites a nm².", "collisions_per_site_and_s_at_10_Pa": [15000.0, 13000.0, 12000.0], "log10_chance_per_collision": {"rev-vdW-DF2": [-3.9, -3.9, -3.8], "r²SCAN+rVV10": [-1.6, -1.9, -2.1], "optB88-vdW": [-3.9, -3.9, -3.8], "RPBE": [-12.6, -11.0, -9.9], "range": [11.0, 9.1, 7.8], "range_without_RPBE": [2.3, 2.0, 1.7]}}}, "in_rev-vdW-DF2": {"apart": {"HCHO*": "C to 1 Rh; O to 2 Rh", "CH2*": "C to 3 Rh; H to 1 Rh", "O*": "O to 3 Rh"}, "along_the_path": {"before": {"eV_against_the_top_on_the_structures_mesh": -1.06, "parting_C1–O4_Å": 1.39, "bonded": "C to 1 Rh; O to 2 Rh"}, "top": {"eV_against_the_top_on_the_structures_mesh": 0.0, "parting_C1–O4_Å": 2.04, "bonded": "C to 1 Rh; O to 3 Rh"}, "after": {"eV_against_the_top_on_the_structures_mesh": -1.47, "parting_C1–O4_Å": 4.66, "bonded": "C to 3 Rh; H to 1 Rh; O to 3 Rh"}}, "at_the_top": {"bonds_to_the_slab_Å": {"C1–Rh(s)": [1.92], "O4–Rh(s)": [2.02, 2.02, 2.36]}, "own_bonds_Å": {"C1–H2": 1.1, "C1–H3": 1.1}, "bader_charge_e": -0.66, "bader_charges_e": {"C1": -0.07, "H2": 0.07, "H3": 0.07, "O4": -0.75}, "work_function_eV": {"clean": 5.43, "with_it": 5.2}, "d_band_centre_of_the_bonded_atoms_when_clean_eV": -1.77, "largest_move_of_a_slab_atom_Å": 0.21, "wavenumbers_cm-1": "441i 141 165 313 468 577 609 658 929 1313 2974 3076", "structure_Å": "C1 0.00 0.00 1.96; H2 0.38 0.85 2.54; H3 -0.54 -0.75 2.54; O4 -1.71 0.99 1.45; Rh(s) 0.69 -0.40 0.21; Rh(s) -2.03 -0.41 0.02; Rh(s) -3.36 1.94 0.06; Rh(s) -0.66 1.96 0.02"}}, "notes": ["No barrier was sought between the gas and its adsorbed state."], "run_times": ["a search for a fragment's poses with the learned potential PET-MAD (68 atoms): 93 s on 16 vCPUs (AMD EPYC).", "a search for a step's saddles with the learned potential PET-MAD (68 atoms): 934 s on 16 vCPUs (AMD EPYC).", "rev-vdW-DF2 search for a saddle and its ends in our DFT code, with the learned potential PET-MAD choosing the steps (68 atoms): 376 s on 16 vCPUs (AMD EPYC).", "rev-vdW-DF2 relaxation of a slab in our DFT code (64 atoms): 27 s on 16 vCPUs (AMD EPYC).", "rev-vdW-DF2 single point on a slab in our DFT code, with a search for lower electronic states, 3 runs (64 to 68 atoms): 21 to 314 s each on 16 vCPUs (AMD EPYC).", "r²SCAN+rVV10 single point on a slab in our DFT code, with a search for lower electronic states, 2 runs (64 to 68 atoms): 103 to 127 s each on 16 vCPUs (AMD EPYC).", "optB88-vdW single point on a slab in our DFT code, with a search for lower electronic states, 2 runs (64 to 68 atoms): 43 to 82 s each on 16 vCPUs (AMD EPYC).", "RPBE single point on a slab in our DFT code, with a search for lower electronic states, 2 runs (64 to 68 atoms): 26 to 37 s each on 16 vCPUs (AMD EPYC).", "searches for saddles and their ends with a learned potential, and not DFT (68 atoms): 11 s on one shared H100.", "rev-vdW-DF2 force constants of an adsorbate by finite differences in our DFT code (68 atoms): 381 s on 16 vCPUs (AMD EPYC)."]}